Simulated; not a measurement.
{"formula": "V4InC2S", "space_group": "P-6m2", "property": "Bader charges", "method": {"name": "r²SCAN, with Bader's analysis of the density", "program": "our DFT code", "known_error": "In our tests on over 100 crystals, our DFT code's and VASP's mean charges of an element differed by 0.01 e in the median, and by about 0.3 e at most, in perchlorates, where our DFT code's match a calculation with all the electrons."}, "notes": ["Sites are numbered by element in the order of the structure's list, and are given only where an element's atoms differ by 0.05 e or more.", "A Bader charge is not an oxidation state: in a salt it's usually smaller, and in an alloy it also counts how the atoms share the space.", "Our own script averages the atoms' charges, and gives any maximum of the density on a bond between two like atoms of a non-metal or metalloid to those atoms.", "Electrons between the atoms, as in an electride, count as an atom's unless the density has a maximum there."], "caution": "The crystal's structure or ground state is in some doubt; see the notes after the results.", "values": {"mean_charges_e": {"V": 1.32, "In": -0.5, "C": -1.81, "S": -1.16}, "charges_of_unlike_sites_e": {"V1": 1.43, "V2": 1.21}, "mean_basin_volumes_Å3": {"V": 9.1, "In": 22.3, "C": 11.3, "S": 16.4}}, "structure": {"cell": {"a": 3.058, "c": 12.057}, "sites": [["V", "2g", 0, 0, 0.3653], ["V", "2h", "1/3", "2/3", 0.1933], ["In", "1a", 0, 0, 0], ["C", "2i", "2/3", "1/3", 0.2737], ["S", "1d", "1/3", "2/3", 0.5]], "relaxed_in": "r²SCAN", "starting_structure": "a calculated one from the Open Quantum Materials Database"}, "ground_state": {"method": "r²SCAN", "program": "our DFT code", "energy_above_hull_meV_per_atom": 64, "magnetic_order": "ferromagnetic", "kind_of_order_is_decided_in_this_method": false}, "notes_on_the_results": {"notes": ["The remaining notes are on the crystal's structure and ground state.", "The magnetic order is undecided, since the lowest states are too close to rank with confidence. DFT often gives a metal weak moments that the real one lacks, so this one's may not be real."]}, "run_times": {"this_property": ["Our DFT code, r²SCAN single point with Bader charges (8 atoms, 1,024 k-points, spin-polarised): 2.0 min on 4 vCPUs (AMD EPYC)."]}}